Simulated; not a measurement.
{"formula": "NaAlSiO4", "space_group": "Pca2_1", "property": "band gap", "method": {"name": "HSE06, without phonons or spin–orbit coupling, but for the values that name the coupling", "program": "dft"}, "structure": {"cell": {"a": 10.259, "b": 5.16, "c": 13.999}, "sites": [["Na", "4a", 0.0243, 0.0487, 0], ["Na", "4a", 0.2123, 0.5582, 0.2476], ["Al", "4a", 0.0274, 0.9404, 0.7491], ["Al", "4a", 0.2203, 0.5472, -0.003], ["Si", "4a", 0.0312, 0.4412, 0.6224], ["Si", "4a", 0.2225, 0.0468, 0.3741], ["O", "4a", 0.0024, 0.856, 0.1515], ["O", "4a", -0.0075, 0.6241, 0.7124], ["O", "4a", 0.0575, 0.4882, 0.0296], ["O", "4a", 0.0708, 0.9875, 0.3482], ["O", "4a", 0.1837, 0.483, 0.5975], ["O", "4a", 0.1908, 0.9628, 0.7825], ["O", "4a", 0.2632, 0.8754, 0.4667], ["O", "4a", 0.2444, 0.3517, 0.3979]], "relaxed_in": "r²SCAN", "starting_structure": "a measured one from the Crystallography Open Database"}, "values": {"band_gap_eV": 6.52, "gap_type": "direct", "valence_top_at": "Γ", "conduction_bottom_at": "Γ", "least_direct_gap_eV": 6.52, "band_gap_with_spin_orbit_eV": 6.52}, "ground_state": {"method": "r²SCAN", "program": "dft", "energy_above_hull_meV_per_atom": 0, "band_gap_eV": 5.4, "magnetic_order": "none"}, "notes_on_the_results": {"notes": ["Spin–orbit coupling doesn't change the gap in r²SCAN on this structure, and so is taken not to change HSE06's."], "on_the_method": {"known_error": "In our tests on 19 crystals other than halides to which it gave over 6 eV, HSE06 missed the measured gap, mostly an edge of absorption, by 0.65 eV on average, and was usually too narrow."}}, "run_times": {"this_property": ["HSE06 single point with band energies (56 atoms, 8 k-points, bands at 4 k-points): 42 s on 32 vCPUs (AMD EPYC).", "r²SCAN+SOC single point with band energies (56 atoms, 16 k-points, with a search for the band edges over many further k-points): 4.9 min on 16 vCPUs (AMD EPYC).", "Together these used 1.7 vCPU-hours.", "Of these, the runs added for a study of the band edges with spin–orbit coupling (methods run: r²SCAN+SOC) used 78 vCPU-minutes.", "A calculation may also rest on runs that weren't added for it."]}}